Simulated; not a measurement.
{"defect": "a vacancy of O", "place": "6.1 Å into the amorphous HfO₂ from interface 2, monolayer WS₂ over amorphous HfO₂", "stack": "amorphous HfO₂ on monolayer WS₂", "series": ["the O vacancy in a stack of amorphous HfO₂ on monolayer WS₂, by its depth at interface 2, monolayer WS₂ over amorphous HfO₂"], "model": "The clean cell has 198 atoms and is 12.7 × 11.0 Å in the plane. It repeats 6 Å of monolayer WS₂ and 13 Å of amorphous HfO₂, with no vacuum. The periodic stack alternates unstrained monolayer WS₂ with amorphous HfO₂, whose outermost O atoms are 11 Å apart, across van der Waals gaps. One S atom has a weak bond of 2.9 Å to an exposed Hf. The oxide's faces have 2.9 hydroxyl groups per nm². The oxide was melted and quenched alone, between flat walls, on the learned potential NEP89, and then annealed on the learned potential PET-MAD, while a restraint kept the film from polarising along the normal. This one was chosen from 8 that r²SCAN+rVV10 relaxed, by their energies, gaps, built-in fields and odd coordinations. It was made with Mo, of which W then replaced all. r²SCAN+rVV10 aged it by keeping whichever of 294 local disturbances lowered it without ordering the glass further, and relaxed its atoms and its period. It is one model of many possible local structures.", "method": "Plane-wave PAW DFT in our DFT code, with waves that fade out about a cutoff of 510 eV and end at 561, the one k-point (¼, ¼, ¼) and 0.01 eV of Gaussian smearing. The meta-GGA r²SCAN and the screened hybrid HSE06 each relaxed all the atoms, at a fixed lattice. In this stack r²SCAN has rVV10 and HSE06 has D3(BJ), and the others have no dispersion. In the model that corrects for periodic images, the sheet has its bulk crystal's permittivities over one layer's spacing, and a further 0.6 Å of vacuum, with smoothed edges, parts it from the insulator on each side. That width was fitted to the far atoms' potentials in 58 charged states of such stacks with glasses, and in five with h-BN. The learned potential PET-MAD, which knows no charge, relaxed 34 starts near this site and proposed 6 forms. Rough neutral single points, and then the relaxed states' orbitals, suggested which charges could be stable with the Fermi level between about -1.3 and 3.7 eV on HSE06's scale below. No charge past ±4 was tried, nor past ±2 in a cell that differs from the clean one only by an O atom or an added H. r²SCAN relaxed the likeliest forms, and some that were built by rule, with the charge +2, +1 or 0. In each charge that it held, it also relaxed any new form among the lowest two that another learned potential found from those forms and 32 or more distortions. That search had two rounds, whose starts and forms are counted together, repeats included. The second had more and other distortions, and handed up to twice as many forms to r²SCAN. HSE06 relaxed the lowest of them and further starts, with the charge +2, +1 or 0. Each charge's lowest state was then solved again, in every functional, with a free spin and a search for lower electronic states. A charge counts only if it stays at the defect. Its periodic images are removed by this study's own solution of Komsa and Pasquarello's model, with a Gaussian charge and a fitted dipole between layers of calculated permittivity, lined up at the far atoms. As a check, HSE06 relaxed each state again in a cell of twice the area, without that search. A layer's band edges are calculated apart, in the same functional on a k-mesh, and lined up by the potential at its inner atoms. They are the bulk material's, and lack a thin layer's confinement, though a monolayer's are those of the lone sheet. A crystal's have r²SCAN's shift from spin–orbit coupling, which nothing else has, and a glass's lie in the tails of its bands. No energy has vibrations or temperature.", "known_errors": "Against 10 measured levels of dangling bonds at Si and SiC under SiO₂, HSE06 was 0.58 eV off on average (28% of the gap). That failed our check, as it did no better between like cases than predicting no change. On Si its +1/0 levels were on average 0.31 eV too low (28%), and its 0/−1 levels 0.13 eV too high (12%). On SiC those of a C adatom over a second-layer C, which may not be the measured centre, were 2.01 eV too high (62%). Against 46 measured levels of main-group defects in bulk crystals, placed in the middle of such stacks' channels, HSE06 gave a value for 43, and was 0.13 eV off on average (7% of the gap). That missed our marks, but beat predicting no change between like cases. Against 24 measured levels of transition metals placed likewise, HSE06 was 0.18 eV off on average (13% of the gap). That passed our check. Against 9 measured levels in insulators, which are less surely assigned, HSE06 gave a value for 7, and was 0.54 eV off on average (8% of the insulator's calculated gap), mostly too low. That missed our marks, but beat predicting no change between like cases. Against 36 measured valence offsets at insulators, HSE06 was 0.73 eV off on average (36% of their size), mostly too low. That missed our marks, but beat predicting no change between like cases. HSE06's isotropic hyperfine couplings were a median of 22% from 9 measured ones. That missed our marks, but beat predicting no change between like cases. A 4×4 k-mesh moved r²SCAN's formation energies of seven defects by up to 0.03 eV (about 1%) in a stack on Si that is 12 Å wide, and a Si vacancy's by 0.18 eV (about 5%) in one of 11 Å. The search for forms had one round unless the method says two, and it can miss a lower one, above all in a glass. After one round, a harder search put some charge over 0.1 eV lower in r²SCAN in 18 of 70 random defects, by 0.55 eV on average (19% of those formation energies) and up to 1.3. After two, a third round did so in 8 of 50 others, by 0.47 eV on average (23% of those formation energies) and up to 1.0. A state with fewer than two unpaired electrons had our DFT code's light search for lower electronic states, and its standard one lowered none of 180 such states. In 139 defects, VASP's r²SCAN levels on the same structures differed by 0.02 eV on average (0.8% of the first layer's HSE06 gap).", "notes": ["In r²SCAN charge +2 lies 0.23 eV lower, by its relaxation alone, once the defect has moved to a site nearby, which isn't counted here.", "A cell of twice the area moves HSE06's energy of charge +2 by -0.23 eV, so the values aren't converged to better than that.", "No vacancy was annealed. An ionic glass can close up around an ionised one, so charge +2 may reach lower forms, which would raise its levels. In two bulk cells of amorphous IGZO, anneals gained 0.5 to 0.9 eV, though much of that may have been the glass's own ageing.", "The defect may have further levels in its own layer's wider gap, since a charge whose orbital lies in the bands of monolayer WS₂ can't be kept on it here.", "At a level outside the gap of monolayer WS₂, one of the two charges would in time give its carrier to those bands. It stays at the defect here, since this thin cell's gap is wider or its own atoms hold it."], "conventions": "Edges, levels and orbitals count from each functional's own valence edge of monolayer WS₂, where that layer comes nearest to the defect. A formation energy has the Fermi level there, and exchanges atoms with O₂ molecules. Atoms keep their numbers in the clean stack. The near atoms' places count from the defect's centre, with z across the layers. Each is at its periodic image nearest that, so a bond may cross the cell's edge. An IAO charge is an atom's charge in our DFT code's intrinsic atomic orbitals. A distortion leaves out any shift of the whole sheet against the film.", "the_site_in_the_clean_stack_in_HSE06": {"atoms": [{"atom": "O188", "bonds_angstrom": ["Hf 1.929", "Hf 2.044", "Hf 2.246"], "bond_angles_degrees": [104.8, 106.9, 148.2], "iao_charge": -0.7}], "distances_between_its_neighbours_angstrom": [3.36, 3.4, 3.82]}, "band_edges_eV": {"HSE06": {"monolayer WS₂": {"valence": 0.0, "conduction": 2.07}, "amorphous HfO₂": {"valence": -1.3, "conduction": 4.25}}, "HISS": {"monolayer WS₂": {"valence": 0.0, "conduction": 2.15}, "amorphous HfO₂": {"valence": -1.75, "conduction": 4.61}}, "TASK": {"monolayer WS₂": {"valence": 0.0, "conduction": 1.78}, "amorphous HfO₂": {"valence": -0.75, "conduction": 4.57}}, "r²SCAN": {"monolayer WS₂": {"valence": 0.0, "conduction": 1.71}, "amorphous HfO₂": {"valence": -0.83, "conduction": 3.59}}}, "lowest held charges as the Fermi level rises through the gap of monolayer WS₂": {"HSE06": ["+2"], "HISS": ["+2"], "TASK": ["+2"], "r²SCAN": ["+2"]}, "charge_transition_levels": [{"charges": "+2/+1", "eV": {"HSE06": 3.21, "HISS": 3.37, "TASK": 3.35, "r²SCAN": 2.92}, "against monolayer WS₂": {"over the conduction edge": ["HSE06", "HISS", "TASK", "r²SCAN"]}, "in_HSE06": {"both_charges_can_be_the_lowest": false, "note": "The two charges differ in their bonds, so the distortion and any relaxation energy include that rebonding, which may have a barrier.", "from the edges of monolayer WS₂, eV": {"over_valence": 3.21, "under_conduction": -1.14}, "from the edges of amorphous HfO₂, eV": {"over_valence": 4.51, "under_conduction": 1.04}, "at the fixed atoms of charge +1": {"vertical_level_eV": 1.09, "relaxation_energy_eV": 2.12}, "eV in a cell of twice the area": 3.43}}, {"charges": "+2/0", "eV": {"HSE06": 2.92, "HISS": 3.12, "TASK": 3.04, "r²SCAN": 2.65}, "against monolayer WS₂": {"over the conduction edge": ["HSE06", "HISS", "TASK", "r²SCAN"]}, "in_HSE06": {"both_charges_can_be_the_lowest": true, "mass_weighted_distortion_angstrom_root_u": 20.7, "note": "The two charges differ in their bonds, so the distortion and any relaxation energy include that rebonding, which may have a barrier.", "from the edges of monolayer WS₂, eV": {"over_valence": 2.92, "under_conduction": -0.85}, "from the edges of amorphous HfO₂, eV": {"over_valence": 4.22, "under_conduction": 1.33}, "eV in a cell of twice the area": 3.03}}, {"charges": "+1/0", "eV": {"HSE06": 2.63, "HISS": 2.86, "TASK": 2.73, "r²SCAN": 2.38}, "against monolayer WS₂": {"over the conduction edge": ["HSE06", "HISS", "TASK", "r²SCAN"]}, "in_HSE06": {"both_charges_can_be_the_lowest": false, "mass_weighted_distortion_angstrom_root_u": 9.5, "note": "The two charges differ in their bonds, so the distortion and any relaxation energy include that rebonding, which may have a barrier.", "from the edges of monolayer WS₂, eV": {"over_valence": 2.63, "under_conduction": -0.56}, "from the edges of amorphous HfO₂, eV": {"over_valence": 3.93, "under_conduction": 1.62}, "at the fixed atoms of charge 0": {"vertical_level_eV": 1.31, "relaxation_energy_eV": 1.32}, "eV in a cell of twice the area": 2.63}}], "U = E(q+1) + E(q−1) − 2E(q), in eV, by q": {"+1": {"HSE06": -0.58, "HISS": -0.51, "TASK": -0.63, "r²SCAN": -0.53}}, "charge_states": [{"charge": "+2", "formation_energy_eV": {"HSE06": 0.58, "HISS": 0.34, "r²SCAN": 1.31}, "in_HSE06": {"net_spin_moment_mu_B": 0, "atoms": [{"atom": "Hf54", "bonds_angstrom": {"O102": 1.951, "O169": 2.077, "O118": 2.137, "O134": 2.139, "O112": 2.217, "O105": 2.38, "O172": 2.599}, "iao_charge": 1.6, "iao_charge_in_the_clean_stack": 1.54}, {"atom": "Hf64", "bonds_angstrom": {"O103": 1.941, "O164": 2.078, "O184": 2.087, "O122": 2.105, "O153": 2.143, "O119": 2.374}, "iao_charge": 1.55, "iao_charge_in_the_clean_stack": 1.58}, {"atom": "Hf80", "bonds_angstrom": {"O187": 1.998, "O182": 2.085, "O164": 2.092, "O112": 2.147, "O142": 2.218, "O163": 2.25}, "iao_charge": 1.58, "iao_charge_in_the_clean_stack": 1.58}], "distances_across_the_defect_angstrom": {"Hf64–Hf80": 3.85, "Hf54–Hf80": 4.06, "Hf54–Hf64": 5.17}, "new_bonds_angstrom": {"Hf52–O143": 2.33, "Hf54–O105": 2.38, "Hf54–O118": 2.14, "Hf58–O159": 2.48, "Hf61–O184": 2.81, "Hf64–O119": 2.37}, "largest_move_of_a_host_atom_angstrom": {"within 5 Å": 0.89, "beyond": 0.33}, "included_correction_for_periodic_images_eV": 0.15, "near_atoms_angstrom": {"O164": [2.11, -0.16, 0.82], "Hf80": [1.08, -1.96, 0.49], "O112": [-0.82, -2.12, -0.5], "O142": [-0.04, -1.09, 2.2], "Hf64": [1.62, 1.85, 0.71], "O172": [-1.0, 1.03, -2.17], "O187": [1.59, -1.6, -1.41], "O103": [0.3, 1.71, 2.13], "Hf54": [-2.49, -0.76, -1.02], "O102": [-2.62, 1.02, -0.22], "O122": [0.03, 2.91, -0.18], "O153": [2.16, 1.9, -1.36], "O134": [-2.93, -1.54, 0.92], "Hf56": [0.39, 2.67, -2.19], "O169": [-1.63, -1.35, -2.81], "Hf94": [0.18, -2.43, -2.63], "Hf82": [0.29, 0.42, 3.67], "O163": [0.03, -3.64, 1.54], "O182": [2.21, -3.68, 0.17], "O119": [3.96, 1.76, 1.07], "O184": [2.49, 3.29, 1.95], "O105": [-3.85, 0.46, -2.55], "O118": [-4.54, -1.36, -1.0]}}, "change of HSE06's formation energy in a cell of twice the area, eV": -0.23}, {"charge": "+1", "formation_energy_eV": {"HSE06": 3.79, "HISS": 3.71, "r²SCAN": 4.23}, "in_HSE06": {"net_spin_moment_mu_B": 1, "atoms": [{"atom": "Hf54", "bonds_angstrom": {"O102": 1.981, "O169": 2.054, "O112": 2.116, "O134": 2.175, "O172": 2.222}, "iao_charge": 1.29, "iao_charge_in_the_clean_stack": 1.54}, {"atom": "Hf64", "bonds_angstrom": {"O103": 1.949, "O164": 2.069, "O184": 2.094, "O122": 2.116, "O153": 2.118, "O119": 2.489}, "iao_charge": 1.53, "iao_charge_in_the_clean_stack": 1.58}, {"atom": "Hf80", "bonds_angstrom": {"O187": 2.03, "O164": 2.078, "O182": 2.082, "O112": 2.109, "O142": 2.236, "O163": 2.315, "O147": 2.792}, "iao_charge": 1.5, "iao_charge_in_the_clean_stack": 1.58}], "distances_across_the_defect_angstrom": {"Hf54–Hf80": 3.47, "Hf64–Hf80": 3.78, "Hf54–Hf64": 4.27}, "new_bonds_angstrom": {"Hf64–O119": 2.49}, "largest_move_of_a_host_atom_angstrom": {"within 5 Å": 0.42, "beyond": 0.14}, "hirshfeld_spins": {"Hf54": 0.56, "Hf80": 0.1}, "hyperfine_couplings_MHz": [{"atom": "Hf54", "isotope": "Hf-177", "isotropic": 658.1, "principal_values": [651.4, 654.9, 668.0]}, {"atom": "O142", "isotope": "O-17", "isotropic": -17.3, "principal_values": [-21.3, -15.3, -15.3]}, {"atom": "O187", "isotope": "O-17", "isotropic": -10.5, "principal_values": [-16.5, -7.5, -7.4]}, {"atom": "O112", "isotope": "O-17", "isotropic": -9.3, "principal_values": [-15.4, -6.4, -6.1]}], "localised_orbitals": [{"eV": 1.53, "spin": "up", "filling": 1.0, "share_on_the_near_atoms": 0.92, "largest_shares": {"Hf54": 0.5}}], "included_correction_for_periodic_images_eV": 0.05, "near_atoms_angstrom": {"Hf54": [-1.7, -0.56, -0.76], "O164": [2.19, -0.22, 0.89], "Hf80": [1.18, -2.0, 0.53], "Hf64": [1.59, 1.75, 0.69], "O112": [-0.63, -2.37, -0.48], "O142": [0.0, -1.15, 2.23], "O172": [-1.01, 1.05, -2.12], "O187": [1.66, -1.55, -1.39], "O103": [0.31, 1.66, 2.16], "O122": [0.01, 2.87, -0.16], "O102": [-2.75, 1.05, -0.29], "O153": [2.13, 1.9, -1.35], "O134": [-2.77, -1.52, 0.88], "O169": [-1.49, -1.31, -2.66], "Hf56": [0.38, 2.7, -2.16], "Hf94": [0.28, -2.47, -2.61], "Hf82": [0.32, 0.36, 3.7], "O163": [0.06, -3.72, 1.6], "O182": [2.26, -3.74, 0.12], "O184": [2.49, 3.19, 1.92], "O119": [4.05, 1.71, 1.08], "O147": [2.02, -3.28, 2.87]}}, "change of HSE06's formation energy in a cell of twice the area, eV": -0.01}, {"charge": "0", "formation_energy_eV": {"HSE06": 6.42, "HISS": 6.58, "r²SCAN": 6.61}, "in_HSE06": {"net_spin_moment_mu_B": 0, "atoms": [{"atom": "Hf54", "bonds_angstrom": {"O102": 1.987, "O169": 2.073, "O112": 2.12, "O172": 2.199, "O134": 2.243, "Hf64": 3.49}, "iao_charge": 1.19, "iao_charge_in_the_clean_stack": 1.54}, {"atom": "Hf64", "bonds_angstrom": {"O103": 1.942, "O164": 2.059, "O122": 2.078, "O153": 2.142, "O184": 2.399, "Hf54": 3.49}, "iao_charge": 1.35, "iao_charge_in_the_clean_stack": 1.58}, {"atom": "Hf80", "bonds_angstrom": {"O187": 2.055, "O164": 2.07, "O112": 2.102, "O182": 2.133, "O142": 2.25, "O163": 2.326, "O147": 2.771}, "iao_charge": 1.41, "iao_charge_in_the_clean_stack": 1.58}], "distances_across_the_defect_angstrom": {"Hf54–Hf80": 3.32, "Hf64–Hf80": 3.38, "Hf54–Hf64": 3.49}, "largest_move_of_a_host_atom_angstrom": {"within 5 Å": 0.21, "beyond": 0.08}, "localised_orbitals": [{"eV": 1.65, "spin": "both", "filling": 1.0, "share_on_the_near_atoms": 0.91, "largest_shares": {"Hf54": 0.34, "Hf64": 0.24, "Hf80": 0.09}}], "included_correction_for_periodic_images_eV": 0.0, "near_atoms_angstrom": {"Hf54": [-1.5, -0.45, -0.69], "Hf64": [1.17, 1.43, 0.54], "Hf80": [1.19, -1.95, 0.56], "O112": [-0.6, -2.36, -0.46], "O164": [2.29, -0.25, 0.96], "O142": [0.03, -1.13, 2.31], "O172": [-1.03, 1.11, -2.16], "O187": [1.72, -1.56, -1.39], "O103": [0.26, 1.66, 2.25], "O122": [-0.15, 2.84, -0.23], "O102": [-2.75, 1.05, -0.31], "O153": [2.08, 1.9, -1.34], "O169": [-1.4, -1.25, -2.6], "O134": [-2.73, -1.49, 0.88], "Hf56": [0.36, 2.75, -2.2], "Hf94": [0.3, -2.45, -2.58], "Hf82": [0.33, 0.35, 3.8], "O163": [0.06, -3.7, 1.61], "O184": [2.53, 2.92, 1.84], "O182": [2.27, -3.73, 0.09], "O147": [2.05, -3.28, 2.83]}}, "change of HSE06's formation energy in a cell of twice the area, eV": 0.0}], "to_add_to_HSE06's_formation_energies_eV": {"with O from amorphous HfO₂ that is in equilibrium with the element Hf": -5.25}, "agreement_of_the_functionals": {"formation_energies_of_one_sign": "3 of 3"}, "run_times": ["r²SCAN relaxation in our DFT code, 10 runs (197 to 198 atoms): 143 to 1,008 s each on 16 vCPUs (AMD EPYC, Intel Xeon).", "search of the defect's forms with the learned potential PET-MAD, 2 runs (197 atoms): 182 to 221 s each on 16 vCPUs (AMD EPYC).", "r²SCAN single point with a search for lower states in our DFT code, 4 runs (197 to 198 atoms): 217 to 727 s each on 16 vCPUs (AMD EPYC).", "r²SCAN rough single points on the proposed forms in our DFT code (197 atoms): 134 s on 16 vCPUs (AMD EPYC).", "relaxations with a learned potential, and not DFT, 6 runs (197 atoms): 5 to 13 s each on one shared H100.", "r²SCAN relaxation in our DFT code, 5 runs (197 to 198 atoms): 15 to 29 s each on one H100.", "HSE06 relaxation in our DFT code (198 atoms): 1,190 s on 16 vCPUs (AMD EPYC).", "HSE06 single point with a search for lower states in our DFT code (198 atoms): 57 s on one H200.", "HSE06 relaxation in our DFT code, 6 runs (197 to 395 atoms): 27 to 143 s each on one H100.", "HSE06 single point with a search for lower states in our DFT code, 5 runs (197 atoms): 45 to 56 s each on one H100.", "HISS single point with a search for lower states in our DFT code, 4 runs (197 to 198 atoms): 67 to 91 s each on one H100.", "TASK single point with a search for lower states in our DFT code, 3 runs (197 atoms): 17 to 33 s each on one H100.", "TASK single point with a search for lower states in our DFT code (198 atoms): 602 s on 16 vCPUs (AMD EPYC).", "HSE06 relaxation in our DFT code (396 atoms): 54 s on one H200."]}